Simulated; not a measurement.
{"formula": "KCuO", "space_group": "I4/mmm", "property": "lattice thermal conductivity", "of": {"temperature_K": 300}, "method": {"name": "the phonons' Boltzmann equation with three-phonon, four-phonon and isotope scattering, and wave-like tunnelling between branches, on forces from r²SCAN", "program": "The DFT code, phono3py 4.13 and FourPhonon 1.3, with our own scripts for the force constants", "known_error": "In our test of r²SCAN near 300 K on 44 crystals that are bonded in three dimensions, it lay typically 13% above single crystals' measured values and 50% above polycrystals', and one in ten was off by a factor of 2."}, "notes": ["The conductivity is a mean over directions, for the perfect lattice as it is at 0 K, whether or not that survives to this temperature.", "The force constants were fitted to the forces in 76 randomly displaced supercells, with Born charges found by perturbation theory with r²SCAN.", "The strongest bonds set the cubic forces' share, which says little of a loosely held atom.", "The carriers' medians are weighted by the heat that each mode carries, and that of the free path needn't be the product of the other two. These medians follow whichever modes still carry the heat, so more scattering can raise them.", "Branches are counted from the lowest at each wavevector.", "The phonons' mesh has 550 wavevectors, and a listed mode's share of the heat is that of all its equivalent wavevectors together. The modes nearest Γ also stand for the longer waves that the mesh misses, so their shares, and those of the lowest frequencies, depend on the mesh.", "Tunnelling between branches is in the conductivity, and is left out of the shares of the heat and of the medians.", "Wavevectors q are in the reciprocal axes of the conventional cell.", "The remaining notes are on the crystal's structure and ground state.", "r²SCAN puts Cu's and Ag's filled d levels too high, so such a compound's gap is typically 0.8 to 1.5 eV too narrow, and can close."], "values": {"conductivity_W_per_m_K": 2.9, "conductivity_by_axis_W_per_m_K": {"a": 2.9, "b": 2.9, "c": 2.9}, "isotopically_pure_conductivity_W_per_m_K": 2.9, "conductivity_in_100_nm_grains_W_per_m_K": 2.2, "conductivity_by_axis_within_one_100_nm_grain_W_per_m_K": {"a": 2.2, "b": 2.2, "c": 2.1}, "frequency_below_which_heat_is_carried_in_100_nm_grains_cm-1": {"50%": 55, "90%": 115}, "percent_of_heat_by_the_lowest_three_branches_in_100_nm_grains": 63, "lattice_thermal_diffusivity_mm2_per_s": 1.6, "isochoric_heat_capacity_MJ_per_m3_K": 1.84, "heat_carriers": {"median_free_path_nm": 19, "median_speed_km_per_s": 1.8, "median_lifetime_ps": 8.4, "percent_of_heat_capacity_that_carries_half_the_heat": 1.7}, "frequency_below_which_heat_is_carried_cm-1": {"50%": 45, "90%": 107}, "percent_of_heat_by_frequency_cm-1": {"0 to 20": 14, "20 to 40": 30, "40 to 60": 22, "60 to 80": 14, "80 to 100": 7, "100 to 120": 7, "120 to 140": 3, "over 140": 3}, "percent_of_heat_by_branch": {"1": 31, "2": 22, "3": 19, "4": 6, "5": 4, "6": 3, "7 to 36": 15}, "modes_that_carry_the_most_heat": [{"branch": 1, "at": "q = (1/5, 0, 0)", "equivalent_wavevectors": 4, "frequency_cm-1": 12, "speed_km_per_s": 1.7, "lifetime_ps": 170, "percent_of_heat": 4.6}, {"branch": 3, "at": "q = (1/5, 0, 0)", "equivalent_wavevectors": 4, "frequency_cm-1": 31, "speed_km_per_s": 4.1, "lifetime_ps": 25, "percent_of_heat": 3.9}, {"branch": 3, "at": "q = (1/5, 0, 1/11)", "equivalent_wavevectors": 8, "frequency_cm-1": 35, "speed_km_per_s": 3.7, "lifetime_ps": 16, "percent_of_heat": 3.4}, {"branch": 1, "at": "q = (0, 0, 1/11)", "equivalent_wavevectors": 2, "frequency_cm-1": 9, "speed_km_per_s": 1.6, "lifetime_ps": 310, "percent_of_heat": 2.8}, {"branch": 2, "at": "q = (0, 0, 1/11)", "equivalent_wavevectors": 2, "frequency_cm-1": 9, "speed_km_per_s": 1.6, "lifetime_ps": 310, "percent_of_heat": 2.8}, {"branch": 1, "at": "q = (1/5, 1/5, 1/11)", "equivalent_wavevectors": 8, "frequency_cm-1": 25, "speed_km_per_s": 2.1, "lifetime_ps": 31, "percent_of_heat": 1.9}, {"branch": 2, "at": "q = (1/5, 0, 1/11)", "equivalent_wavevectors": 8, "frequency_cm-1": 23, "speed_km_per_s": 2.7, "lifetime_ps": 17, "percent_of_heat": 1.8}, {"branch": 1, "at": "q = (1/5, 0, 1/11)", "equivalent_wavevectors": 8, "frequency_cm-1": 21, "speed_km_per_s": 2.4, "lifetime_ps": 19, "percent_of_heat": 1.7}], "heat_capacity_weighted_anharmonic_linewidth_percent_of_frequency": 2.4, "cubic_forces_at_classical_thermal_displacements_percent_of_harmonic": 24, "four_phonon_percent_of_heat_carrying_phonons_scattering": 10, "tunnelling_percent_of_conductivity": 6}, "structure": {"cell": {"a": 9.246, "c": 5.487}, "sites": [["K", "8i", 0.3105, 0, 0], ["Cu", "8h", 0.3609, 0.3609, 0], ["O", "8j", 0.2218, 0.5, 0]], "relaxed_in": "r²SCAN", "starting_structure": "a measured one from the Crystallography Open Database"}, "ground_state": {"method": "r²SCAN", "program": "dft", "energy_above_hull_meV_per_atom": 0, "magnetic_order": "none"}, "notes_on_the_results": {"notes": ["The conductivity would be 11% higher without four-phonon scattering, and unchanged in the relaxation-time approximation.", "Our own correction for the longest sound waves, which phono3py's mesh samples poorly, gives 11% of the conductivity.", "The grains' walls are taken to scatter every phonon. The conductivity in grains includes 0.18 W/(m K) of tunnelling, which was calculated again with the walls' scattering added to the modes' widths. The values by axis within one grain include tunnelling.", "Tunnelling isn't calculated again for the mean values without four-phonon scattering and with one isotope of each element, but is held at 0.18 W/(m K).", "By the fitted force constants, the lowest optical mode at Γ is 61 cm⁻¹, moving the atoms mostly along c, with 59% of its kinetic energy on Cu, 25% on K and 16% on O; and the lowest mode of the waves that double the cell, at q = (1/2, 1/2, 0), is 35 cm⁻¹, moving the atoms mostly along c, with 43% of its kinetic energy on Cu, 39% on K and 18% on O. Under 40 cm⁻¹ the fit can be off by tens of cm⁻¹, and can hide a weak instability. A mode can be low because its atoms are heavy, so these shares needn't show which atom is held most loosely.", "A separate calculation of its harmonic spectrum, by frozen waves, found no imaginary mode at its own wavevectors."]}, "run_times": {"this_property": ["Drawing of randomly displaced supercells: 1 s on 4 vCPUs (AMD EPYC).", "r²SCAN single point, 72 runs: from 8 s (48 atoms, 6 k-points) to 53 s (36 atoms, 36 k-points) on 16 vCPUs, summing to 19 min.", "r²SCAN single point, 8 runs (36 atoms): from 18 s to 25 s (both of those: 2×2×2 k-mesh) on 4 vCPUs (AMD EPYC), summing to 2.9 min.", "r²SCAN DFPT permittivity and Born charges with their ground state (12 atoms, 81 k-points, further k-points of its own for the field's response): 18 s on 16 vCPUs (AMD EPYC).", "phono3py and FourPhonon, phonon Boltzmann transport with three-phonon scattering and randomly sampled four-phonon processes, after a fit of force constants to given forces (12 atoms, 550 three-phonon q-points): 1.7 min on 16 vCPUs (AMD EPYC).", "Together these used 5.8 vCPU-hours."]}}